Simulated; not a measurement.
{"formula": "Cu5Mg4Te3O18", "space_group": "C2/c", "property": "orbital make-up of the electronic states", "method": {"name": "r²SCAN+U (U = 3 eV on Cu), with Löwdin's projections of the states", "program": "our DFT code", "known_error": "In our tests on eleven compounds of Cr to Ni, VASP's U, which acts on other orbitals than our DFT code's, gave the d states 1 to 9 points more of the valence edge, in one made the lowest empty state another band's, and moved the d states' centre up by up to 0.4 eV and the anion's p down by up to 0.6 in the five where those were compared, while another choice of orbitals often changes a share by 10 to 60% of itself."}, "notes": ["Our DFT code projects the states on free atoms' orbitals, made orthogonal by Löwdin's method, and our own script averages over energy, so counts and shares are approximate.", "A shell's centre is the mean energy of the middle 80% of its filled states, over all its element's atoms, and its marks are the means around their 10% and 90% points. Its count includes its share of the bonds, so a formally empty shell has one too.", "What a shell has below the lowest energy that is counted, as in the 2s bands of N, O and F, is left out, so its count can be short.", "Energies are from the valence-band top, and states are counted down to −12 eV, or −17 for Te 5s. A shell may have gaps between its marks, so its centre is a mean and needn't be a level. Weight in a distant band can pull a mark far out, and the centre too.", "The U lowers the filled states of the shell that it acts on and raises the empty ones, so these figures depend on its size.", "The shares of the highest filled and the lowest empty state are means over any states that are degenerate with them. Those within 0.3 eV can differ, since a flatter band nearby can outweigh that state.", "The rest of the states lies in shells that aren't named, such as most elements' outer s, or in no orbital, as between the atoms. Most metals' empty p shells aren't projected on, so their neighbours' counts and shares take in part of that weight.", "These states are calculated without spin–orbit coupling, which would split Te 5p.", "The remaining notes are on the crystal's structure and ground state.", "In our tests on ten oxides and oxychlorides of divalent Cu, the gap in r²SCAN with a U missed measured ones by 0.4 eV on average, and was from 1.0 too narrow to 0.4 too wide.", "r²SCAN+U can choose the wrong magnetic order, or give one to a crystal that really has none."], "caution": "The crystal's structure or ground state is in some doubt; see the notes after the results.", "values": {"filled_shells": {"Cu 3d": {"electrons_per_atom": 9.2, "centre_eV": -3.48, "lower_mark_eV": -5.6, "upper_mark_eV": -1.3}, "Te 5s": {"electrons_per_atom": 0.7, "centre_eV": -10.08, "lower_mark_eV": -10.4, "upper_mark_eV": -8.2}, "Te 5p": {"electrons_per_atom": 1.2, "centre_eV": -6.05, "lower_mark_eV": -6.9, "upper_mark_eV": -3.3}, "O 2p": {"electrons_per_atom": 5.2, "centre_eV": -3.18, "lower_mark_eV": -6.3, "upper_mark_eV": -0.9}}, "shares_within_0.3_eV_of_the_valence_band_top_percent": {"O 2p": 70, "Cu 3d": 27, "the rest": 3}, "shares_within_0.3_eV_of_the_conduction_band_bottom_percent": {"Cu 3d": 67, "O 2p": 26, "Te 5p": 1, "Te 5s": 1, "the rest": 5}, "shares_of_the_highest_filled_state_percent": {"O 2p": 66, "Cu 3d": 31, "the rest": 3}, "shares_of_the_lowest_empty_state_percent": {"Cu 3d": 70, "O 2p": 22, "Te 5p": 1, "Te 5s": 1, "the rest": 6}}, "structure": {"cell": {"a": 14.903, "b": 8.835, "c": 10.229, "beta": 96.98}, "sites": [["Cu", "4e", 0, 0.1694, 0.25], ["Cu", "8f", 0.1514, 0.167, 0.7635], ["Cu", "8f", 0.1654, 0.303, 0.05], ["Mg", "8f", 0.0168, 0.3417, 0.5255], ["Mg", "8f", 0.2014, 0.1359, 0.4211], ["Te", "4a", 0, 0, 0], ["Te", "8f", 0.1559, 0.4925, 0.2961], ["O", "8f", 0.07, 0.1572, 0.4235], ["O", "8f", 0.0717, 0.1672, 0.9467], ["O", "8f", 0.0722, 0.501, 0.4217], ["O", "8f", 0.0763, 0.0089, 0.6636], ["O", "8f", 0.0943, 0.3332, 0.1925], ["O", "8f", 0.1007, 0.35, 0.6857], ["O", "8f", 0.2182, 0.3331, 0.884], ["O", "8f", 0.2306, 0.3516, 0.4016], ["O", "8f", 0.2472, 0.4701, 0.1691]], "relaxed_in": "r²SCAN+U (U = 3 eV on Cu)", "starting_structure": "a calculated one from the Materials Project"}, "ground_state": {"method": "r²SCAN+U", "program": "our DFT code", "energy_above_hull_meV_per_atom": 42, "magnetic_order": "antiferromagnetic", "kind_of_order_is_decided_in_this_method": false}, "notes_on_the_results": {"notes": ["The remaining notes are on the crystal's structure and ground state.", "The magnetic order is undecided, since the lowest states are too close to rank with confidence.", "The electrons with a U may settle in several states, and this is the lowest that a search found in this cell."]}, "run_times": {"this_property": ["Our DFT code, r²SCAN+U single point with density of states (60 atoms, 48 k-points, 384-point k-mesh for the density of states, spin-polarised): 51 min on 16 vCPUs (Intel Xeon)."]}}